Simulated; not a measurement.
{"formula": "Ce2N2S", "space_group": "P-3m1", "property": "relaxed structure and formation energy", "method": {"name": "r²SCAN", "program": "dft", "known_error": "On compounds other than oxides and halides in our tests, it missed measured formation enthalpies by 0.06 eV per atom and volumes by 1.6% on average."}, "notes": ["A learned potential took the relaxation's first steps, and DFT finished it. No distortion of lower symmetry was looked for, except any that an order of spins or orbitals brings, so the crystal may be unstable against one.", "The hull is built from a list of measured and predicted phases of these elements, in the same method. Most of those were relaxed by a learned potential and then loosely by DFT, which in a few left the potential's cell as it was.", "The formation energy is relative to fcc Ce, N₂ molecules and orthorhombic S₈.", "Our list of phases has no other structure of this formula, so none was compared."], "values": {"formation_energy_eV_per_atom": -1.963, "energy_above_hull_meV_per_atom": 0, "cohesive_energy_eV_per_atom": 6.06, "band_gap_eV": 1.09, "gap_is_direct": false, "least_direct_gap_eV": 1.27, "density_g_per_cm3": 6.35, "volume_Å3_per_atom": 17.79, "magnetic_order": "none", "dimensions_of_bonding": 3, "is_polar": false, "nearest_neighbours_Å": {"Ce–N": 2.29, "Ce–S": 2.98}, "neighbours": {"Ce": "4 N (1 at 2.29 and 3 at 2.32 Å) and 3 S at 2.98 Å", "N": "4 Ce (1 at 2.29 and 3 at 2.32 Å)", "S": "6 Ce at 2.98 Å"}, "shortest_distances_of_other_pairs_Å": {"Ce–Ce": 3.64}, "lowest_mixture_of_other_formulas": [{"formula": "Ce3N4", "space_group": "R-3m", "share_of_atoms": 0.467, "formation_energy_eV_per_atom": -1.582, "structure_is_by_analogy": true}, {"formula": "Ce3NS3", "space_group": "Pnma", "share_of_atoms": 0.467, "formation_energy_eV_per_atom": -2.281, "structure_is_from": "the Materials Project"}, {"formula": "N2", "space_group": "Pa-3", "share_of_atoms": 0.067, "formation_energy_eV_per_atom": -0.016, "structure_is_from": "the Materials Project"}], "energy_above_that_mixture_meV_per_atom": -159}, "structure": {"cell": {"a": 3.901, "c": 6.748}, "sites": [["Ce", "2d", "1/3", "2/3", 0.2884], ["N", "2d", "1/3", "2/3", 0.6283], ["S", "1a", 0, 0, 0]], "relaxed_in": "r²SCAN", "before_relaxation": {"source": "a calculated one, made by putting other elements into a structure from the Materials Project or the Crystallography Open Database and relaxing it with the learned potential PET-OMat", "space_group": "P-3m1", "cell": {"a": 3.907, "c": 6.765}, "sites": [["Ce", "2d", "1/3", "2/3", 0.2877], ["N", "2d", "1/3", "2/3", 0.6289], ["S", "1a", 0, 0, 0]]}}, "notes_on_the_results": {"notes": ["Through its 4 N and 3 S, Ce shares edges with 12 Ce, and corners with 3 Ce.", "The relaxed crystal is itself among the listed phases, one built by analogy with a form of U₂N₂S.", "No moments survive from a start with parallel spins.", "The band gap is indirect, from K to Γ. The least direct gap lies at Γ.", "At its size, the gap in r²SCAN is typically 20 to 40% too narrow, by our tests, and can be under half the real one."]}, "run_times": {"relaxation_and_ground_state": ["r²SCAN single point, 2 runs (5 atoms): 7 s (144 k-points, spin-polarised) and 11 s (450 k-points) on 4 vCPUs.", "r²SCAN relaxation (5 atoms, 144 k-points, 5 steps): 10 s on 4 vCPUs (Intel Xeon 6975P-C).", "r²SCAN single point with band energies, 2 runs (5 atoms, 144 k-points): 3 s (bands at 8 k-points) and 6 s (bands at 77 k-points) on 4 vCPUs.", "Together these used 2.5 vCPU-minutes."]}}